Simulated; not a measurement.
{"formula": "Zr6C2N", "space_group": "P-31m", "property": "Bader charges", "method": {"name": "r²SCAN, with Bader's analysis of the density", "program": "our DFT code", "known_error": "In our tests on over 100 crystals, our DFT code's and VASP's mean charges of an element differed by 0.01 e in the median, and by about 0.3 e at most, in perchlorates, where our DFT code's match a calculation with all the electrons."}, "notes": ["A Bader charge is not an oxidation state: in a salt it's usually smaller, and in an alloy it also counts how the atoms share the space.", "Our own script averages the atoms' charges, and gives any maximum of the density on a bond between two like atoms of a non-metal or metalloid to those atoms.", "Electrons between the atoms, as in an electride, count as an atom's unless the density has a maximum there."], "caution": "The crystal's structure or ground state is in some doubt; see the notes after the results.", "structure": {"cell": {"a": 5.74, "c": 5.381}, "sites": [["Zr", "6k", 0.3314, 0, 0.2358], ["C", "2c", "1/3", "2/3", 0], ["N", "1a", 0, 0, 0]], "relaxed_in": "r²SCAN", "starting_structure": "a calculated one from the Alexandria database"}, "values": {"mean_charges_e": {"Zr": 1.07, "C": -2.23, "N": -1.94}, "mean_basin_volumes_Å3": {"Zr": 18.6, "C": 14.8, "N": 12.6}}, "ground_state": {"method": "r²SCAN", "program": "our DFT code", "energy_above_hull_meV_per_atom": 58, "magnetic_order": "ferromagnetic", "kind_of_order_is_decided_in_this_method": false}, "notes_on_the_results": {"notes": ["The remaining notes are on the crystal's structure and ground state.", "Another structure of this formula, one from Alexandria in space group P4_2/mnm, lies 6 meV per atom below the crystal.", "The magnetic order is undecided, since the lowest states are too close to rank with confidence. DFT often gives a metal weak moments that the real one lacks, so this one's may not be real."]}, "run_times": {"this_property": ["Our DFT code, r²SCAN single point with Bader charges (9 atoms, 9×9×9 k-mesh, spin-polarised): 27 s on 16 vCPUs (AMD EPYC)."]}}